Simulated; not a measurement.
{"formula": "CeZn2", "space_group": "Imma", "property": "electric field gradients and quadrupole couplings", "method": {"name": "r²SCAN", "program": "dft", "known_error": "In our tests on 74 crystals, none a known magnet or with a U, 83 quadrupole couplings lay typically 10% from the measured ones, but small ones can be far off, and in four salts with nearly degenerate d orbitals Fe's Mössbauer splittings were mostly 1.6 to 3 times too large."}, "notes": ["The gradients are for atoms at rest. Vzz is the tensor's principal value of largest size. A coupling is the size of eQVzz/h, for the isotope's tabulated quadrupole moment Q (Stone, IAEA, INDC(NDS)-0833, 2021).", "Spin–orbit coupling is left out, which can move the gradients at and beside Ce. In our tests it moved some heavy elements' by next to nothing, and Bi's in Bi₂Se₃ by over half.", "The remaining notes are on the crystal's structure and ground state.", "r²SCAN leaves the 4f electron of trivalent Ce at the Fermi level, which can make an insulator a metal. A partly filled 4f shell has several states in r²SCAN, and a calculation can end in one that is up to 0.1 eV per atom above the lowest.", "r²SCAN can give a metal moments that are too large, or that the real one lacks, and can choose the wrong order."], "caution": "The crystal's structure or ground state is in some doubt; see the notes after the results.", "values": {"sites": {"Ce": {"Vzz_1e21_V_per_m2": null}, "Zn": {"Vzz_1e21_V_per_m2": 1.75, "asymmetry": 0.34, "isotope": "67Zn", "quadrupole_coupling_size_MHz": 5.17, "highest_NQR_line_MHz": 1.52}}}, "structure": {"cell": {"a": 4.617, "b": 7.463, "c": 7.379}, "sites": [["Ce", "4e", 0, 0.25, 0.0453], ["Zn", "8h", 0, 0.0633, 0.6638]], "relaxed_in": "r²SCAN", "starting_structure": "a measured one from the Crystallography Open Database"}, "ground_state": {"method": "r²SCAN", "program": "dft", "energy_above_hull_meV_per_atom": 0, "magnetic_order": "antiferromagnetic", "kind_of_order_is_decided_in_this_method": false}, "notes_on_the_results": {"notes": ["In 10²¹ V/m², Vzz comes out as +6.92 (asymmetry 0.19) at Ce. That isn't given as a value, since the f shell may be partly filled, and this calculation can't be relied on for which of its orbitals are filled.", "The gradients are those of the magnetic state, whose order, uneven filling of the orbitals or slight distortion can give a site a gradient or an asymmetry that the structure's symmetry forbids. Where it makes a site's atoms differ, the largest is given. Vzz runs from +1.22 to +1.75 at Zn. An NQR line leaves out the hyperfine field of that order, which would split it.", "The remaining notes are on the crystal's structure and ground state.", "The magnetic order is undecided, since the lowest states are too close to rank with confidence.", "In its magnetic order, a distortion strains the crystal by up to 0.3%, which is averaged out in the structure that is given."]}, "run_times": {"this_property": ["r²SCAN single point with electric field gradients, 2 runs (12 atoms, spin-polarised): 6.3 min (384 k-points) and 9.7 min (800 k-points) on 16 vCPUs (AMD EPYC)."]}}